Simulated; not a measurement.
{"formula": "Ag2PbSnBr6", "space_group": "R-3", "property": "Bader charges", "method": {"name": "r²SCAN+rVV10, with Bader's analysis of the density", "program": "our DFT code", "known_error": "In our tests on over 100 crystals, our DFT code's and VASP's mean charges of an element differed by 0.01 e in the median, and by about 0.3 e at most, in perchlorates, where our DFT code's match a calculation with all the electrons."}, "notes": ["A Bader charge is not an oxidation state: in a salt it's usually smaller, and in an alloy it also counts how the atoms share the space.", "Our own script averages the atoms' charges, and gives any maximum of the density on a bond between two like atoms of a non-metal or metalloid to those atoms.", "The values leave out spin–orbit coupling.", "The remaining notes are on the crystal's structure and ground state.", "r²SCAN+rVV10 puts Cu's and Ag's filled d levels too high, so such a compound's gap is typically 1 to 2 eV too narrow, and can close.", "With spin–orbit coupling a gap in r²SCAN+rVV10 is usually too narrow, so it needn't be nearer the real one than the gap without."], "caution": "The crystal's structure or ground state is in some doubt; see the notes after the results.", "structure": {"cell": {"a": 7.183, "c": 20.799}, "sites": [["Ag", "6c", 0, 0, 0.3315], ["Pb", "3a", 0, 0, 0], ["Sn", "3b", 0, 0, 0.5], ["Br", "18f", 0.0038, 0.3498, 0.9189]], "relaxed_in": "r²SCAN+rVV10", "starting_structure": "a calculated one from the Alexandria database"}, "values": {"mean_charges_e": {"Ag": 0.51, "Pb": 1.21, "Sn": 1.2, "Br": -0.57}, "mean_basin_volumes_Å3": {"Ag": 19.9, "Pb": 24.8, "Sn": 22.9, "Br": 36.3}}, "ground_state": {"method": "r²SCAN+rVV10", "program": "our DFT code", "energy_above_hull_meV_per_atom": 43, "magnetic_order": "none"}, "notes_on_the_results": {"notes": ["The remaining notes are on the crystal's structure and ground state.", "The crystal's relaxation moved far from the starting structure.", "The crystal's relaxation began in space group R3 with 10 atoms in the primitive cell, and ended within 0.03 Å of the higher symmetry of space group R-3."]}, "run_times": {"this_property": ["Our DFT code, r²SCAN+rVV10 single point with Bader charges (10 atoms, 162 k-points): 52 s on 4 vCPUs (Intel Xeon)."]}}